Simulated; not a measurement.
{"formula": "Li3RuH7", "space_group": "P4_2/mnm", "property": "relaxed structure and formation energy", "method": {"name": "r²SCAN", "program": "dft", "known_error": "On compounds other than oxides and halides in our tests, it missed measured formation enthalpies by 0.06 eV per atom and volumes by 1.6% on average. Its competing phases and elements may have used any of our builds. Put on one zero, their energies agreed within 0.13 meV per atom in nine of ten, but about one magnetic run in fifty ended in another state."}, "notes": ["A learned potential took the relaxation's first steps, and DFT finished it. No distortion of lower symmetry was looked for, except any that an order of spins or orbitals brings, so the crystal may be unstable against one.", "The hull is built from a list of measured and predicted phases of these elements, in the same method. Most of those were relaxed by a learned potential and then loosely by DFT, which in a few left the potential's cell as it was.", "In our tests the cohesive energies of 22 transition metals missed by 0.4 eV per atom on average, and a compound carries its elements' errors in proportion.", "The formation energy leaves out zero-point energy, which matters with so much hydrogen.", "A label such as Li1 counts that element's sites, in the structure's order.", "The formation energy is relative to bcc Li, hcp Ru and H₂ molecules.", "Our list of phases has no other structure of this formula, so none was compared.", "The gap in r²SCAN is typically 20 to 30% too narrow, by our tests."], "structure": {"cell": {"a": 8.432, "c": 4.884}, "sites": [["Li", "4f", 0.1124, 0.1124, 0], ["Li", "8i", 0.1952, 0.4615, 0], ["Ru", "4g", 0.2058, 0.7942, 0], ["H", "4g", 0.344, 0.656, 0], ["H", "8i", 0.059, 0.6556, 0], ["H", "8j", 0.2512, 0.2512, 0.1847], ["H", "8j", 0.4032, 0.4032, 0.2918]], "relaxed_in": "r²SCAN", "before_relaxation": {"source": "a guess, made by putting other elements into another crystal's structure, and relaxing or resizing it with learned potentials", "space_group": "P4_2/mnm", "cell": {"a": 8.448, "c": 4.863}, "sites": [["Li", "4f", 0.1112, 0.1112, 0], ["Li", "8i", 0.2016, 0.4613, 0], ["Ru", "4g", 0.2066, 0.7934, 0], ["H", "4g", 0.3442, 0.6558, 0], ["H", "8i", 0.0636, 0.6518, 0], ["H", "8j", 0.2485, 0.2485, 0.1857], ["H", "8j", 0.4017, 0.4017, 0.2874]]}}, "values": {"formation_energy_eV_per_atom": -0.385, "energy_above_hull_meV_per_atom": 0, "cohesive_energy_eV_per_atom": 2.87, "band_gap_eV": 2.75, "gap_is_direct": false, "least_direct_gap_eV": 2.79, "density_g_per_cm3": 2.47, "volume_Å3_per_atom": 7.89, "magnetic_order": "none", "dimensions_of_bonding": 3, "is_polar": false, "nearest_neighbours_Å": {"Ru–H": 1.62, "Li–H": 1.88}, "neighbours": {"Li1": "10 H (6 at 1.88 to 2.04 and 4 at 2.43 to 2.50 Å)", "Li2": "9 H (4 at 2.00 to 2.06 and 5 at 2.31 to 2.47 Å)", "Ru": "7 H (2 at 1.62, 3 at 1.65 and 2 at 1.70 Å) [RuH₇ pentagonal bipyramid]", "H1": "1 Ru at 1.65 Å and 2 Li at 2.06 Å", "H2": "1 Ru at 1.70 Å and 5 Li (1 at 2.00 and 4 at 2.36 to 2.47 Å)", "H3": "1 Ru at 1.62 Å and 3 Li (1 at 1.88 and 2 at 2.04 Å)", "H4": "1 Ru at 1.65 Å and 4 Li (2 at 2.04 and 2 at 2.31 Å)"}, "shortest_distances_of_other_pairs_Å": {"Li–Li": 2.68, "Li–Ru": 2.8}, "lowest_mixture_of_other_formulas": [{"formula": "Li4RuH6", "space_group": "R-3c", "share_of_atoms": 0.75, "formation_energy_eV_per_atom": -0.491, "structure_is_from": "the Materials Project"}, {"formula": "H2", "share_of_atoms": 0.227}, {"formula": "Ru", "share_of_atoms": 0.023}], "energy_above_that_mixture_meV_per_atom": -17}, "notes_on_the_results": {"notes": ["Through its 10 H, Li1 shares faces with 7 Li and 2 Ru, edges with 2 Ru, and corners with 8 Li. Through its 9 H, Li2 shares faces with 4 Li and 2 Ru, edges with 5 Li and 1 Ru, and corners with 6 Li and 1 Ru. Through its 7 H, Ru shares faces with 6 Li, edges with 4 Li, and corners with 2 Li.", "The relaxed crystal is itself among the listed phases, one built by analogy with a form of Na₃RuH₇.", "No moments survive from a start with parallel spins.", "The band gap is indirect, from Γ to a point near k = (0, 0, 0.27). The least direct gap lies at a point near k = (0, 0, 0.25). Here k is in the reciprocal axes of the conventional cell."]}, "run_times": {"relaxation_and_ground_state": ["The learned potential PET-MAD, first guess at the structure, which DFT may not use (44 atoms): 11 s on 4 vCPUs (Intel Xeon).", "r²SCAN single point (44 atoms, 24 k-points, spin-polarised): 22 s on 4 vCPUs (Intel Xeon).", "r²SCAN single point (44 atoms, 128 k-points): 4 s on 16 vCPUs (AMD EPYC).", "r²SCAN relaxation (44 atoms, 24 k-points, 6 steps): 8 s on 16 vCPUs (AMD EPYC).", "r²SCAN single point with band energies, 2 runs (44 atoms, 24 k-points): 4 s (bands at 20 k-points) and 5 s (bands at 39 k-points) on 16 vCPUs (AMD EPYC).", "r²SCAN single point with band energies (44 atoms, 24 k-points, bands at 6 k-points): 8 s on 4 vCPUs (AMD EPYC).", "Together these used 8.3 vCPU-minutes."]}}